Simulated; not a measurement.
{"material": "amorphous SiO₂/largely crystalline HfO₂ with an oxide layer of 75% Be and 25% Li", "family": "dipole layers between amorphous silica and largely crystalline hafnia", "design": {"dopant": "Li", "codopant": "Be", "share": 75}, "added_cations_1e14_per_cm2": {"Be": 5.44, "Li": 1.81}, "method": "Learned potentials made this structure. NEP89 quenched the two films, and PET-MAD relaxed them, and then, with every mass set to 25 u, melted the middle of the stack at 5000 K, held it at 3200 K for 4.5 ps, cooled it to 1400 K in 9 ps and then to 100 K, and relaxed it. r²SCAN at 500 eV (PAW, Γ point, dipole correction) then relaxed it for up to 12 steps, towards 0.12 eV/Å. Atoms tagged 0 stayed where the potentials put them, and those tagged 2 moved as one body. The undoped stacks' and crystalline oxides' values were calculated beforehand in the DFT code, with the same PAW files. A threshold shift is the vacuum step of a blank, which is the same stack with a layer of HfO₂, less this stack's.", "check_against_measurements": "This method missed its check: for six elements, differences between mean shifts were 0.32 V off, where 0.25 was allowed and predicting no change gives 0.44. That supports a large change's direction, and not its size. The other quantities are unchecked. No measured shift was compared for Be. No measured shift was compared for Li.", "limits": "There is no silicon channel, gate metal or fixed charge, and the layer was put at the interface by hand. The potentials have no explicit long-range electrostatics. PET-MAD's energies favour large dipoles more than r²SCAN's do, so it probably exaggerates differences between layers. The slab's free faces can set its gap. The melt's height is fixed by an assumed volume for each oxide, which the added thickness mostly repeats.", "note": "This is one small glass. Its step scatters from glass to glass by 0.6 to 1.2 V, depending on the layer, so only the mean of many is a prediction. A state's shares are as the DFT code divides it among the atoms, and another division would give other shares.", "zero_of_the_shifts": "The blank only adds HfO₂ to HfO₂, which should shift nothing, yet its vacuum step lies 0.26 ± 0.05 V from that of the stack with no layer, for an unknown cause. So the zero of these shifts is unsure by about that much, and those from the blank were mostly more negative than the measured ones. This layer's mean shift is negative from the blank and positive from the stack with no layer, so the calculation doesn't show which way it moves a threshold.", "threshold_shift_of_all_cells_V": {"mean": -0.21, "standard_error": 0.079, "cells": 128, "mean_from_the_stack_with_no_layer": 0.055}, "r2SCAN": {"vacuum_step_hafnia_less_silica_eV": -2.197, "slab_gap_eV": 2.94, "highest_filled_state_shares": {"Si": 0.01, "O": 0.91, "Hf": 0.01, "Be": 0.07, "Li": 0.0}, "lowest_empty_state_shares": {"Si": 0.0, "O": 0.39, "Hf": 0.61, "Be": 0.0, "Li": 0.0}, "threshold_shift_V": 0.581, "largest_force_left_eV_per_angstrom": 0.114, "dopants": {"Be": {"effective_coordination_number": 2.89, "oxygen_bond_angstrom": 1.549, "share_of_its_oxygens_on_Si": 0.53, "share_of_its_oxygens_on_Hf": 0.53}, "Li": {"effective_coordination_number": 2.86, "oxygen_bond_angstrom": 2.036, "share_of_its_oxygens_on_Si": 0.83, "share_of_its_oxygens_on_Hf": 0.5}}, "Si_O_Si_bridges": 38, "oxygens_on_one_Si": 20, "O_O_bonds": 0}, "structure_from_the_learned_potentials": {"cell_angstrom": [10.5, 10.5, 28.0], "elements": "Si O Si O O O O O O Si O O O O Si Si O Si O Si O O O O Si O Si Si O O Si O O Si Si Si O O O Si O Si O O O Si Si Si Si O O O O O O O O O O O Si Si O O Si O O Si O O O O Hf O O O O O O O O O O O Hf Hf Hf O Hf O O O O O Hf Hf O O Hf O Hf O O O Hf O O O O Hf Hf O O Hf O O O O Hf Hf O O Hf Hf O O Hf O O Hf O O O Hf Hf O O O Hf O Hf O Hf O O O Be Be Be Li O Be O O Li O O Be Be", "tags": "111010101100101011100001100001100000100110101101111001101110001000011100111121222112111212221112212122221211222122212111211211122111122112212222111111111111111", "positions_angstrom": [[5.801, 10.196, 15.359], [0.01, 1.099, 10.679], [3.398, 0.935, 13.952], [9.895, 1.526, 6.424], [6.314, 2.72, 12.745], [2.95, 8.216, 5.702], [2.818, 9.953, 13.704], [3.954, 6.67, 9.127], [8.902, 2.542, 12.329], [10.071, 1.389, 12.23], [7.539, 0.433, 5.656], [5.524, 9.154, 5.627], [2.774, 8.627, 10.2], [8.316, 4.594, 8.068], [6.534, 9.408, 11.192], [4.426, 3.384, 8.95], [3.063, 4.273, 12.504], [7.186, 4.698, 9.236], [6.28, 3.392, 17.762], [0.412, 2.685, 6.967], [1.203, 8.597, 7.614], [1.874, 0.763, 8.592], [1.94, 2.366, 6.551], [7.027, 6.147, 9.868], [7.558, 5.683, 13.975], [10.326, 4.081, 6.402], [7.068, 9.426, 6.097], [8.041, 10.284, 8.697], [0.317, 2.795, 8.596], [5.732, 0.075, 11.873], [3.85, 4.454, 17.454], [9.375, 7.399, 7.648], [2.1, 6.208, 7.196], [9.219, 7.242, 6.03], [4.06, 9.236, 6.357], [2.875, 1.327, 7.402], [2.612, 1.897, 14.938], [3.12, 4.274, 8.622], [8.546, 5.795, 5.705], [7.565, 3.406, 11.971], [4.815, 8.898, 15.663], [1.636, 7.568, 6.424], [5.495, 8.395, 10.321], [5.764, 4.244, 8.597], [7.516, 3.573, 10.388], [3.266, 3.01, 11.575], [8.265, 1.59, 6.533], [4.131, 8.246, 9.376], [1.49, 7.647, 10.584], [4.509, 3.036, 10.524], [7.619, 10.087, 10.199], [0.289, 7.352, 5.497], [3.415, 0.221, 6.358], [1.352, 7.602, 12.182], [2.016, 2.59, 10.645], [9.588, 9.929, 8.361], [7.933, 4.886, 12.626], [3.764, 1.71, 12.522], [9.468, 0.011, 12.809], [7.849, 1.303, 8.111], [10.303, 8.498, 8.411], [2.657, 5.803, 8.671], [1.624, 6.172, 9.874], [7.112, 9.356, 7.729], [8.732, 4.411, 6.524], [4.313, 8.902, 7.908], [8.168, 8.371, 5.496], [1.054, 1.78, 9.633], [0.543, 3.707, 15.235], [0.103, 8.217, 9.972], [4.19, 2.051, 8.047], [7.878, 3.098, 6.031], [0.531, 9.46, 16.58], [4.104, 8.116, 18.078], [7.714, 5.823, 18.855], [2.503, 7.795, 16.119], [0.708, 4.049, 22.503], [9.05, 3.397, 17.555], [4.21, 4.05, 22.503], [0.709, 9.298, 22.504], [9.461, 1.64, 20.494], [6.142, 6.433, 14.027], [2.35, 5.144, 17.154], [7.71, 9.297, 22.503], [4.77, 6.746, 15.34], [2.074, 8.174, 13.921], [6.06, 7.445, 18.513], [4.211, 9.298, 22.503], [2.34, 6.923, 18.279], [5.96, 9.615, 20.684], [5.958, 1.642, 20.494], [9.461, 9.615, 20.683], [0.759, 8.2, 18.236], [5.99, 0.522, 16.701], [0.399, 4.32, 17.082], [2.459, 8.148, 22.074], [4.206, 6.858, 22.441], [5.0, 0.767, 14.372], [9.461, 2.898, 22.076], [2.492, 10.253, 16.932], [4.21, 5.483, 20.973], [7.712, 4.048, 22.504], [7.712, 6.856, 22.444], [4.211, 1.608, 22.45], [9.353, 7.259, 18.421], [2.46, 4.367, 20.685], [3.742, 2.886, 17.832], [4.228, 5.514, 18.711], [9.461, 4.362, 20.681], [5.96, 2.898, 22.077], [9.461, 8.147, 22.075], [4.6, 4.83, 16.055], [0.71, 6.856, 22.448], [4.211, 0.236, 20.978], [2.454, 6.894, 20.49], [4.242, 0.506, 18.915], [0.711, 1.607, 22.449], [0.673, 2.05, 13.191], [7.514, 4.712, 17.126], [8.647, 8.994, 13.67], [2.462, 1.645, 20.495], [7.206, 9.73, 14.736], [9.597, 1.549, 18.28], [2.46, 2.9, 22.078], [3.437, 6.644, 13.826], [9.41, 5.848, 16.757], [2.463, 1.294, 18.298], [5.961, 4.365, 20.685], [5.961, 6.891, 20.492], [5.911, 1.562, 18.351], [9.308, 8.276, 16.591], [0.959, 2.705, 18.069], [7.702, 8.418, 18.71], [7.711, 0.233, 20.976], [0.71, 5.485, 20.974], [7.745, 0.85, 18.823], [6.394, 6.579, 16.766], [7.71, 1.606, 22.446], [0.712, 0.235, 20.977], [0.7, 0.343, 18.894], [7.712, 5.482, 20.974], [9.463, 6.89, 20.492], [5.96, 8.148, 22.074], [2.461, 9.619, 20.686], [7.432, 8.496, 12.199], [4.876, 6.025, 11.623], [5.47, 1.413, 12.487], [3.511, 8.988, 16.767], [9.215, 7.014, 15.763], [9.826, 3.56, 13.771], [8.694, 6.856, 14.31], [3.804, 5.638, 12.532], [7.518, 4.493, 15.098], [0.28, 8.791, 14.623], [5.828, 3.397, 14.538], [9.937, 0.562, 16.598], [0.583, 5.737, 18.825], [1.321, 2.585, 14.486], [5.842, 6.571, 10.695]]}, "structure_after_r2SCAN": {"cell_angstrom": [10.5, 10.5, 28.0], "elements": "Si O Si O O O O O O Si O O O O Si Si O Si O Si O O O O Si O Si Si O O Si O O Si Si Si O O O Si O Si O O O Si Si Si Si O O O O O O O O O O O Si Si O O Si O O Si O O O O Hf O O O O O O O O O O O Hf Hf Hf O Hf O O O O O Hf Hf O O Hf O Hf O O O Hf O O O O Hf Hf O O Hf O O O O Hf Hf O O Hf Hf O O Hf O O Hf O O O Hf Hf O O O Hf O Hf O Hf O O O Be Be Be Li O Be O O Li O O Be Be", "tags": "111010101100101011100001100001100000100110101101111001101110001000011100111121222112111212221112212122221211222122212111211211122111122112212222111111111111111", "positions_angstrom": [[5.723, 9.929, 15.303], [-0.007, 0.992, 10.627], [3.361, 0.747, 13.9], [9.895, 1.526, 6.424], [6.277, 2.589, 12.706], [2.95, 8.216, 5.702], [2.768, 9.776, 13.622], [3.954, 6.67, 9.127], [8.857, 2.339, 12.273], [10.031, 1.195, 12.18], [7.539, 0.433, 5.656], [5.524, 9.154, 5.627], [2.765, 8.609, 10.202], [8.316, 4.594, 8.068], [6.557, 9.31, 11.166], [4.426, 3.384, 8.95], [3.074, 4.124, 12.541], [7.195, 4.648, 9.246], [6.219, 3.075, 17.695], [0.412, 2.685, 6.967], [1.203, 8.597, 7.614], [1.874, 0.763, 8.592], [1.94, 2.366, 6.551], [7.038, 6.066, 9.944], [7.519, 5.465, 13.942], [10.326, 4.081, 6.402], [7.068, 9.426, 6.097], [8.041, 10.284, 8.697], [0.317, 2.795, 8.596], [5.752, -0.055, 11.892], [3.804, 4.141, 17.387], [9.375, 7.399, 7.648], [2.1, 6.208, 7.196], [9.219, 7.242, 6.03], [4.06, 9.236, 6.357], [2.875, 1.327, 7.402], [2.559, 1.678, 14.906], [3.12, 4.274, 8.622], [8.546, 5.795, 5.705], [7.546, 3.238, 11.925], [4.729, 8.627, 15.592], [1.636, 7.568, 6.424], [5.5, 8.344, 10.292], [5.764, 4.244, 8.597], [7.5, 3.462, 10.348], [3.257, 2.893, 11.569], [8.265, 1.59, 6.533], [4.126, 8.241, 9.37], [1.482, 7.626, 10.57], [4.49, 2.965, 10.512], [7.628, 10.049, 10.2], [0.289, 7.352, 5.497], [3.415, 0.221, 6.358], [1.328, 7.517, 12.165], [1.979, 2.535, 10.662], [9.588, 9.929, 8.361], [7.959, 4.697, 12.599], [3.752, 1.562, 12.493], [9.443, -0.188, 12.77], [7.849, 1.303, 8.111], [10.303, 8.498, 8.411], [2.657, 5.803, 8.671], [1.613, 6.157, 9.861], [7.112, 9.356, 7.729], [8.732, 4.411, 6.524], [4.313, 8.902, 7.908], [8.168, 8.371, 5.496], [1.03, 1.746, 9.622], [0.491, 3.49, 15.168], [0.098, 8.209, 9.972], [4.19, 2.051, 8.047], [7.878, 3.098, 6.031], [0.452, 9.187, 16.615], [4.063, 7.808, 18.038], [7.643, 5.484, 18.807], [2.441, 7.49, 16.145], [0.641, 3.702, 22.451], [8.989, 3.094, 17.495], [4.143, 3.702, 22.451], [0.642, 8.951, 22.452], [9.394, 1.293, 20.442], [6.083, 6.179, 13.972], [2.298, 4.816, 17.109], [7.643, 8.95, 22.451], [4.73, 6.481, 15.305], [2.047, 7.999, 13.907], [6.006, 7.124, 18.476], [4.144, 8.951, 22.451], [2.283, 6.612, 18.202], [5.894, 9.268, 20.632], [5.891, 1.295, 20.442], [9.394, 9.268, 20.631], [0.695, 7.872, 18.242], [5.924, 0.2, 16.675], [0.332, 4.018, 17.035], [2.392, 7.8, 22.022], [4.14, 6.511, 22.389], [4.94, 0.543, 14.364], [9.394, 2.551, 22.024], [2.434, 9.95, 16.886], [4.143, 5.136, 20.921], [7.645, 3.702, 22.452], [7.645, 6.509, 22.392], [4.144, 1.261, 22.399], [9.299, 6.932, 18.385], [2.393, 4.02, 20.633], [3.689, 2.574, 17.781], [4.185, 5.189, 18.651], [9.394, 4.015, 20.629], [5.893, 2.551, 22.025], [9.394, 7.8, 22.023], [4.55, 4.536, 15.989], [0.643, 6.509, 22.396], [4.144, -0.111, 20.926], [2.387, 6.546, 20.438], [4.175, 0.188, 18.872], [0.644, 1.26, 22.397], [0.636, 1.848, 13.141], [7.455, 4.397, 17.067], [8.623, 8.793, 13.64], [2.395, 1.298, 20.444], [7.135, 9.477, 14.681], [9.522, 1.253, 18.225], [2.393, 2.553, 22.026], [3.387, 6.458, 13.814], [9.353, 5.568, 16.704], [2.406, 0.992, 18.247], [5.894, 4.018, 20.634], [5.894, 6.544, 20.44], [5.846, 1.249, 18.301], [9.243, 8.004, 16.592], [0.89, 2.388, 18.008], [7.646, 8.082, 18.707], [7.644, -0.114, 20.924], [0.643, 5.138, 20.922], [7.676, 0.536, 18.779], [6.349, 6.293, 16.72], [7.643, 1.259, 22.394], [0.645, -0.112, 20.925], [0.628, 0.013, 18.82], [7.645, 5.135, 20.922], [9.396, 6.544, 20.44], [5.893, 7.801, 22.022], [2.394, 9.272, 20.634], [7.441, 8.347, 12.141], [4.787, 5.968, 11.584], [5.446, 1.287, 12.446], [3.449, 8.684, 16.742], [9.152, 6.762, 15.739], [9.906, 3.448, 13.575], [8.634, 6.647, 14.29], [3.758, 5.513, 12.503], [7.452, 4.265, 15.049], [0.25, 8.559, 14.64], [5.724, 3.246, 14.496], [9.834, 0.274, 16.552], [0.521, 5.402, 18.772], [1.268, 2.357, 14.447], [5.788, 6.474, 10.677]]}, "run_times": ["melt and quench of 2 cells with the learned potential PET-MAD, 64 runs (159 atoms): 2,230 to 5,603 s each on 4 vCPUs (AMD EPYC, Intel Xeon).", "r²SCAN relaxation, 128 runs (159 atoms): 107 to 1,411 s each on 16 vCPUs (AMD EPYC, Intel Xeon).", "HSE06 single point, 4 runs (159 atoms): 487 to 757 s each on 16 vCPUs (AMD EPYC, Intel Xeon)."]}